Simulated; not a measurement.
{"formula": "Rb3K3HgBr8", "space_group": "R-3m", "property": "refractive index and optical absorption", "method": {"name": "r²SCAN+rVV10 by independent particles, moved to HSE06's gap, without excitons, local fields, phonons or spin–orbit coupling", "program": "dft", "known_error": "In our tests on 54 crystals with direct gaps over 1.2 eV, it missed the refractive index measured below the gap by 3% on average, while Abbe numbers were about a quarter too high, and absorption near the edge was often only half the measured."}, "notes": ["If p, d or f levels of Hg form a band edge, spin–orbit coupling mixes them, which can brighten a weak or forbidden transition, though not one that parity forbids.", "The onsets share the error of HSE06's gap. In our tests on 150 semiconductors to which it gave 1 to 4 eV, HSE06 missed the measured gap by 0.3 eV on average, and was up to about 1 eV too narrow in ionic ones.", "The remaining notes are on the crystal's structure and ground state.", "The gap of a halide in r²SCAN+rVV10 is typically 25 to 35% too narrow, by our tests."], "values": {"refractive_index_at_long_wavelengths": 1.67, "electronic_permittivity": 2.79, "refractive_index_at_589_nm": 1.71, "birefringence_at_long_wavelengths": 0.001, "birefringence_at_589_nm": 0.0, "abbe_number": 23, "onset_of_direct_absorption_at_1_per_μm_eV": 3.85, "onset_above_band_gap_eV": 0.44, "onset_of_direct_absorption_at_10_per_μm_eV": 4.26, "direct_absorption_at_589_nm_per_μm": 0, "efficiency_of_an_ideal_solar_cell_0.5_μm_thick_by_direct_absorption_percent": 0.2}, "structure": {"cell": {"a": 9.265, "c": 23.424}, "sites": [["Rb", "9d", 0.5, 0, 0.5], ["K", "9e", 0.5, 0, 0], ["Hg", "3a", 0, 0, 0], ["Br", "6c", 0, 0, 0.2545], ["Br", "18h", 0.1468, 0.8532, 0.0695]], "relaxed_in": "r²SCAN+rVV10", "starting_structure": "a calculated one from the Alexandria database"}, "ground_state": {"method": "r²SCAN+rVV10", "program": "dft", "energy_above_hull_meV_per_atom": 35, "magnetic_order": "none"}, "notes_on_the_results": {"notes": ["Every transition is moved up by 0.72 eV, which makes the least direct gap 3.43 eV, as in HSE06. The band gap in HSE06 is 3.41 eV, and without phonons nothing is absorbed between the two.", "The transition across r²SCAN+rVV10's least direct gap, at Γ, is forbidden or nearly so: its Kane energy 2|p|²/m is under 0.01 eV. The first transition at that point whose mean Kane energy is 1 eV or more lies 0.42 eV higher.", "Direct absorption that is under 1 per μm, but can still matter in a thick piece, begins at the least direct gap of 3.43 eV.", "The polarisations' onsets lie close together: their spread, from where one reaches 1 per μm to where all do, is 0.02 eV.", "Up to 10 eV, the mean ε₂, smoothed by 0.1 eV, has 5 peaks, of which the lowest in energy and the most prominent are 1.6 at 4.4 eV, 2.8 at 5.5 eV, 3.6 at 8.5 eV and 3.0 at 9.4 eV.", "Spin–orbit coupling, which is left out, narrows the band gap by 0.05 eV, but hardly changes the least direct one."]}, "run_times": {"this_property": ["HSE06 single point with band energies (15 atoms, 16 k-points, bands at 2 k-points): 37 s on 16 vCPUs (Intel Xeon).", "r²SCAN+rVV10 single point with independent-particle optics (15 atoms, 3×3×3 k-mesh, 163 bands, k·p interpolation between the k-points): 73 s on 4 vCPUs (Intel Xeon).", "r²SCAN+rVV10 single point with independent-particle optics (15 atoms, 3×3×3 k-mesh, 1 k-point for the optics, 39 empty bands): 56 s on 4 vCPUs (Intel Xeon).", "Together these used 18 vCPU-minutes."]}}